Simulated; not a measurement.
{"formula": "C2H8ClNS", "space_group": "P2_1/c", "property": "electric field gradients and quadrupole couplings", "method": {"name": "r²SCAN+rVV10", "program": "dft", "known_error": "In our tests on 74 crystals, 83 quadrupole couplings of various elements lay typically 10% from the measured ones, and within 25% four times in five, though small ones can be far off."}, "notes": ["The gradients are for atoms at rest. Vzz is the tensor's principal value of largest size. A coupling is the size of eQVzz/h, for the isotope's tabulated quadrupole moment Q (Stone, IAEA, INDC(NDS)-0833, 2021). A site's number counts its element's sites in the structure's order.", "Our tests had no ²H, and no ¹⁴N in a molecule. Where water or a CH₃, NH₃ or NH₄ group turns, a measured coupling is an average, and can be far smaller.", "The remaining notes are on the crystal's structure and ground state.", "In a crystal of molecules, the gap in r²SCAN+rVV10 was typically 35 to 45% narrower than by G₀W₀ in our tests."], "values": {"sites": {"C1": {"Vzz_1e21_V_per_m2": 3.6, "asymmetry": 0.25}, "C2": {"Vzz_1e21_V_per_m2": 2.62, "asymmetry": 0.47}, "H1": {"Vzz_1e21_V_per_m2": 2.75, "asymmetry": 0.02, "isotope": "2H", "quadrupole_coupling_size_MHz": 0.19, "highest_NQR_line_MHz": 0.143}, "H2": {"Vzz_1e21_V_per_m2": 2.71, "asymmetry": 0.06, "isotope": "2H", "quadrupole_coupling_size_MHz": 0.187, "highest_NQR_line_MHz": 0.143}, "H3": {"Vzz_1e21_V_per_m2": 2.68, "asymmetry": 0.06, "isotope": "2H", "quadrupole_coupling_size_MHz": 0.185, "highest_NQR_line_MHz": 0.142}, "H4": {"Vzz_1e21_V_per_m2": 2.69, "asymmetry": 0.03, "isotope": "2H", "quadrupole_coupling_size_MHz": 0.186, "highest_NQR_line_MHz": 0.141}, "H5": {"Vzz_1e21_V_per_m2": 1.88, "asymmetry": 0.18, "isotope": "2H", "quadrupole_coupling_size_MHz": 0.13, "highest_NQR_line_MHz": 0.103}, "H6": {"Vzz_1e21_V_per_m2": 2.47, "asymmetry": 0.03, "isotope": "2H", "quadrupole_coupling_size_MHz": 0.171, "highest_NQR_line_MHz": 0.129}, "H7": {"Vzz_1e21_V_per_m2": 2.65, "asymmetry": 0.03, "isotope": "2H", "quadrupole_coupling_size_MHz": 0.183, "highest_NQR_line_MHz": 0.139}, "H8": {"Vzz_1e21_V_per_m2": 2.85, "asymmetry": 0.03, "isotope": "2H", "quadrupole_coupling_size_MHz": 0.197, "highest_NQR_line_MHz": 0.149}, "N": {"Vzz_1e21_V_per_m2": 2.08, "asymmetry": 0.29, "isotope": "14N", "quadrupole_coupling_size_MHz": 1.03, "highest_NQR_line_MHz": 0.843}, "S": {"Vzz_1e21_V_per_m2": -23.2, "asymmetry": 0.71, "isotope": "33S", "quadrupole_coupling_size_MHz": 39.0, "highest_NQR_line_MHz": 21.1}, "Cl": {"Vzz_1e21_V_per_m2": 1.72, "asymmetry": 0.33, "Vzz_axis": "at 40° to the line to its nearest atom, an H", "isotope": "35Cl", "quadrupole_coupling_size_MHz": 3.4, "highest_NQR_line_MHz": 1.73}}}, "structure": {"cell": {"a": 7.709, "b": 8.264, "c": 8.628, "beta": 102.21}, "sites": [["C", "4e", 0.1738, -0.0089, 0.2098], ["C", "4e", 0.1883, 0.5399, 0.8848], ["H", "4e", 0.0621, 0.5877, 0.9022], ["H", "4e", 0.0644, 0.0743, 0.1663], ["H", "4e", 0.1504, 0.6208, 0.6415], ["H", "4e", 0.2161, 0.0719, 0.4531], ["H", "4e", 0.3091, 0.6912, 0.3853], ["H", "4e", 0.3256, 0.0807, 0.0559], ["H", "4e", 0.3542, 0.1799, 0.2296], ["H", "4e", 0.4494, -0.0031, 0.2192], ["N", "4e", 0.3377, 0.0661, 0.1778], ["S", "4e", 0.3688, 0.6753, 0.9717], ["Cl", "4e", 0.2701, 0.0905, 0.8078]], "relaxed_in": "r²SCAN+rVV10", "starting_structure": "a measured one from the Crystallography Open Database"}, "ground_state": {"method": "r²SCAN+rVV10", "program": "dft", "energy_above_hull_meV_per_atom": 77, "magnetic_order": "none"}, "notes_on_the_results": {"notes": ["By Löwdin's projections, Cl's p orbital along the axis of Vzz holds 1.86 electrons, and the two across it 1.91 each on average. These counts move charge from anions to cations, so they compare only between sites with like neighbours, and to about 0.03 electron. In our tests an imbalance of under 0.2 electron followed the gradient poorly."]}, "run_times": {"this_property": ["r²SCAN+rVV10 single point with electric field gradients (52 atoms, 80 k-points): 11 s on 16 vCPUs (AMD EPYC).", "r²SCAN+rVV10 single point (52 atoms, 80 k-points): 20 s on 16 vCPUs (Intel Xeon).", "Together these used 8.3 vCPU-minutes."]}}